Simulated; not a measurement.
{"formula": "Mg4MnTe4Se", "space_group": "I-4", "property": "lattice thermal conductivity", "of": {"temperature_K": 300}, "method": {"name": "the phonons' Boltzmann equation with three-phonon, four-phonon and isotope scattering but none by spins, and wave-like tunnelling between branches, on forces from r²SCAN+rVV10", "program": "The DFT code, phono3py 4.13 and FourPhonon 1.3, with our own scripts for the force constants", "known_error": "In our test of r²SCAN near 300 K on 44 crystals that are bonded in three dimensions, it lay typically 13% above single crystals' measured values and 50% above polycrystals', and one in ten was off by a factor of 2. None of those was a metal or a magnet, or held hydrogen."}, "notes": ["Te and Se are ordered here on sites with like surroundings, over which a real sample may mix them at random. The conductivity is the ordered model's. Scattering by disorder is left out, so the disordered alloy's may be several times lower, above all where it mixes unlike masses.", "The conductivity is a mean over directions, for the perfect lattice as it is at 0 K, whether or not that survives to this temperature.", "The force constants were fitted to the forces in 70 randomly displaced supercells, with Born charges found by perturbation theory with PBEsol+U, on the crystal as relaxed in that, with a U of 3.9 eV on Mn.", "The forces are those of the antiferromagnetic state that was calculated, at 0 K. Heat that the spins carry is left out, and so is their scattering of phonons. That scattering would lower the lattice's part, above all where the spins are disordered. In our test at 300 K, MnF₂, MnO and MnTe, and NiO and Fe₂O₃ with a U, came out at 0.7 to 1.4 times their measured conductivities, but Cr₂O₃ at 3.4 times.", "The strongest bonds set the cubic forces' share, which says little of a loosely held atom.", "The carriers' medians are weighted by the heat that each mode carries, and that of the free path needn't be the product of the other two. These medians follow whichever modes still carry the heat, so more scattering can raise them.", "Branches are counted from the lowest at each wavevector.", "The phonons' mesh has 882 wavevectors, and a listed mode's share of the heat is that of all its equivalent wavevectors together. The modes nearest Γ also stand for the longer waves that the mesh misses, so their shares, and those of the lowest frequencies, depend on the mesh. The four-phonon rates are sampled at random, so the lifetime and share of a mode that is scattered mostly that way can be far off.", "Tunnelling between branches is in the conductivity, and is left out of the shares of the heat and of the medians.", "The grains' walls are taken to scatter every phonon. The values by axis within one grain include tunnelling.", "The heat capacity and the diffusivity too are the vibrations' alone.", "Wavevectors q are in the reciprocal axes of the conventional cell.", "The values leave out spin–orbit coupling.", "The remaining notes are on the crystal's structure and ground state.", "Without a U, the gap in r²SCAN+rVV10 of a compound with moments on an open d shell can be several times too narrow.", "With spin–orbit coupling a gap in r²SCAN+rVV10 is usually too narrow, so it needn't be nearer the real one than the gap without.", "r²SCAN+rVV10 can choose the wrong magnetic order, or give one to a crystal that really has none."], "caution": "The crystal's structure or ground state is in some doubt; see the notes after the results.", "structure": {"cell": {"a": 9.968, "c": 6.315}, "sites": [["Mg", "8g", 0.0946, 0.3089, 0.4828], ["Mn", "2a", 0, 0, 0], ["Te", "8g", 0.0989, 0.7985, 0.7536], ["Se", "2c", 0, 0.5, 0.25]], "relaxed_in": "r²SCAN+rVV10", "starting_structure": "a calculated one, made by putting other elements into a structure from the Materials Project or the Crystallography Open Database and relaxing it with the learned potential PET-OMat"}, "values": {"conductivity_W_per_m_K": 8.1, "conductivity_by_axis_W_per_m_K": {"a": 8.3, "b": 8.3, "c": 7.7}, "isotopically_pure_conductivity_W_per_m_K": 8.3, "conductivity_in_100_nm_grains_W_per_m_K": 3.3, "conductivity_by_axis_within_one_100_nm_grain_W_per_m_K": {"a": 3.4, "b": 3.4, "c": 3.2}, "frequency_below_which_heat_is_carried_in_100_nm_grains_cm-1": {"50%": 41, "90%": 86}, "percent_of_heat_by_the_lowest_three_branches_in_100_nm_grains": 63, "lattice_thermal_diffusivity_mm2_per_s": 6.5, "isochoric_heat_capacity_MJ_per_m3_K": 1.24, "heat_carriers": {"median_free_path_nm": 190, "median_speed_km_per_s": 2.1, "median_lifetime_ps": 86, "percent_of_heat_capacity_that_carries_half_the_heat": 0.78}, "frequency_below_which_heat_is_carried_cm-1": {"50%": 30, "90%": 65}, "percent_of_heat_by_frequency_cm-1": {"0 to 10": 3, "10 to 20": 24, "20 to 30": 27, "30 to 40": 19, "40 to 50": 11, "50 to 60": 4, "60 to 70": 3, "70 to 80": 3, "80 to 90": 2, "over 90": 4}, "percent_of_heat_by_branch": {"1": 26, "2": 34, "3": 23, "4": 2, "5": 1, "6": 1, "7 to 30": 12}, "modes_that_carry_the_most_heat": [{"branch": 3, "at": "q = (1/7, 0, 1/9)", "equivalent_wavevectors": 8, "frequency_cm-1": 30, "speed_km_per_s": 3.9, "lifetime_ps": 130, "percent_of_heat": 4.9}, {"branch": 3, "at": "q = (1/7, 0, 0)", "equivalent_wavevectors": 4, "frequency_cm-1": 18, "speed_km_per_s": 3.8, "lifetime_ps": 230, "percent_of_heat": 4.1}, {"branch": 2, "at": "q = (1/7, 0, 1/9)", "equivalent_wavevectors": 8, "frequency_cm-1": 17, "speed_km_per_s": 2.5, "lifetime_ps": 230, "percent_of_heat": 3.6}, {"branch": 2, "at": "q = (1/7, 0, 0)", "equivalent_wavevectors": 4, "frequency_cm-1": 10, "speed_km_per_s": 2.2, "lifetime_ps": 580, "percent_of_heat": 3.3}, {"branch": 3, "at": "q = (1/7, 1/7, 1/9)", "equivalent_wavevectors": 8, "frequency_cm-1": 36, "speed_km_per_s": 3.8, "lifetime_ps": 87, "percent_of_heat": 2.8}, {"branch": 1, "at": "q = (1/7, 0, 0)", "equivalent_wavevectors": 4, "frequency_cm-1": 9, "speed_km_per_s": 2.2, "lifetime_ps": 430, "percent_of_heat": 2.6}, {"branch": 2, "at": "q = (1/7, 1/7, 1/9)", "equivalent_wavevectors": 8, "frequency_cm-1": 17, "speed_km_per_s": 2.5, "lifetime_ps": 180, "percent_of_heat": 2.4}, {"branch": 3, "at": "q = (1/7, 1/7, 0)", "equivalent_wavevectors": 4, "frequency_cm-1": 26, "speed_km_per_s": 3.8, "lifetime_ps": 150, "percent_of_heat": 2.3}], "heat_capacity_weighted_anharmonic_linewidth_percent_of_frequency": 0.97, "cubic_forces_at_classical_thermal_displacements_percent_of_harmonic": 23, "four_phonon_percent_of_heat_carrying_phonons_scattering": 16, "tunnelling_percent_of_conductivity": 1}, "ground_state": {"method": "r²SCAN+rVV10", "program": "dft", "energy_above_hull_meV_per_atom": 21, "magnetic_order": "antiferromagnetic"}, "notes_on_the_results": {"notes": ["The conductivity would be 21% higher without four-phonon scattering, and unchanged in the relaxation-time approximation.", "Our own correction for the longest sound waves, which phono3py's mesh samples poorly, gives 13% of the conductivity.", "By the fitted force constants, the lowest optical mode at Γ is 62 cm⁻¹, with 72% of its kinetic energy on Te, 12% on Mg and 11% on Mn; and the lowest mode of the waves that double the cell, at q = (1/2, 1/2, 0), is 35 cm⁻¹, moving the atoms mostly perpendicular to c, with 78% of its kinetic energy on Te and 13% on Mn. Under 40 cm⁻¹ the fit can be off by tens of cm⁻¹, and can hide a weak instability. A mode can be low because its atoms are heavy, so these shares needn't show which atom is held most loosely.", "A separate calculation of its harmonic spectrum, by frozen waves, found no imaginary mode at its own wavevectors.", "The remaining notes are on the crystal's structure and ground state.", "The ground state's band edges weren't searched for again with spin–orbit coupling, so its gap with that may be too wide."]}, "run_times": {"this_property": ["Drawing of randomly displaced supercells: 2 s on 4 vCPUs (AMD EPYC).", "r²SCAN+rVV10 single point, 74 runs (spin-polarised): from 29 s (60 atoms, 4 k-points) to 2.5 min (100 atoms, 9 k-points) on 16 vCPUs, summing to 79 min.", "PBEsol+U single point (20 atoms, 16 k-points, spin-polarised): 14 s on 4 vCPUs (AMD EPYC 9R45).", "PBEsol+U single point (20 atoms, 72 k-points, spin-polarised): 14 s on 16 vCPUs (AMD EPYC).", "PBEsol+U relaxation (20 atoms, 16 k-points, spin-polarised, 4 steps): 13 s on 16 vCPUs (AMD EPYC).", "PBEsol+U single point with band energies, 2 runs (20 atoms, 72 k-points, spin-polarised): 16 s (bands at 3 k-points) and 34 s (bands at 38 k-points) on 16 vCPUs (AMD EPYC).", "PBEsol+U DFPT permittivity and Born charges with their ground state (20 atoms, 24 k-points, further k-points of its own for the field's response, spin-polarised): 69 s on 16 vCPUs (AMD EPYC).", "phono3py and FourPhonon, phonon Boltzmann transport with three-phonon scattering and randomly sampled four-phonon processes, after a fit of force constants to given forces (10 atoms, 882 three-phonon q-points): 3.3 min on 16 vCPUs (AMD EPYC).", "Together these used 23 vCPU-hours."]}}